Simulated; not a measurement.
{"formula": "Cs2PaI4Br2", "space_group": "C2/m", "property": "magnetic ground state among collinear orders", "method": {"name": "r²SCAN+rVV10", "program": "dft", "known_error": "On compounds of Ce, Yb and the actinides in our tests, it told rightly whether a magnet has a net moment or is an antiferromagnet in 29 of 41, and gave moments to 30 of 43 that have no magnetic order. Its competing phases and elements may have used any of our builds. Put on one zero, their energies agreed within 0.13 meV per atom in nine of ten, but about one magnetic run in fifty ended in another state."}, "notes": ["The moments are spins alone, and a site's is that within a sphere whose radius is about 0.4 of its atom's shortest bond.", "The values with spin–orbit coupling rest on a further run, with no atom moved and the spins started along c. All the others leave it out.", "Few compounds of Pa have been made, so a missing competing phase is likelier than usual.", "A partly filled 5f shell has several states in r²SCAN, and a calculation can end in one that is up to 0.1 eV per atom above the lowest, with another gap and another ranking of the magnetic orders.", "The moments on protactinium are the spins alone, without the orbital moment, which opposes the spin and is usually as large or larger. The real moments on protactinium, and their order, may be quite different, or they may vanish.", "r²SCAN puts the filled 5f levels of protactinium too high and the empty ones too low, so the real gap may be much wider than r²SCAN's, as it was by 1.5 to 2 eV in our tests of three dioxides.", "With spin–orbit coupling a gap in r²SCAN+rVV10 is usually too narrow, so it needn't be nearer the real one than the gap without."], "caution": "Some of these results are doubtful; see the notes after them.", "values": {"magnetic_order": "antiferromagnetic", "kind_of_order_is_decided_in_this_method": false, "net_moment_μB_per_formula_unit": 0.0, "site_moments_μB": {"Pa": [0.98, -0.98]}, "with_spin_orbit": {"sizes_of_spin_moments_μB": {"Pa": 0.9}}, "without_it_on_the_same_k_points": {"sizes_of_spin_moments_μB": {"Pa": 0.98}}, "list_of_orders": [{"order": "the ground state's order (spins opposed in all of the Pa–Pa pairs at 6.75 Å and half at 8.07 Å)", "energy_meV_per_magnetic_atom": -0.3}, {"order": "spins opposed in none of the Pa–Pa pairs at 6.75 Å and half at 8.07 Å", "energy_meV_per_magnetic_atom": -0.3}, {"order": "spins opposed in all of the Pa–Pa pairs at 6.75 Å and all at 8.07 Å", "energy_meV_per_magnetic_atom": -0.3}, {"order": "spins opposed in none of the Pa–Pa pairs at 6.75 Å and all at 8.07 Å", "energy_meV_per_magnetic_atom": -0.2}, {"order": "parallel spins", "energy_meV_per_magnetic_atom": 0}]}, "structure": {"cell": {"a": 13.787, "b": 8.392, "c": 6.752, "beta": 95.22}, "sites": [["Cs", "4i", 0.3396, 0, 0.7258], ["Pa", "2a", 0, 0, 0], ["I", "8j", 0.0985, 0.2575, 0.7729], ["Br", "4i", 0.1578, 0, 0.2832]], "relaxed_in": "r²SCAN+rVV10", "starting_structure": "a calculated one from the Alexandria database"}, "ground_state": {"method": "r²SCAN+rVV10", "program": "dft", "energy_above_hull_meV_per_atom": 9}, "notes_on_the_results": {"notes": ["By their coarse meshes of k-points, the list's energies can be several meV off.", "The lowest orders that were compared lie within 1 meV per magnetic atom of each other, so in this method the crystal would order only below about 10 K, if at all, unless other pairs of spins couple more strongly.", "The magnetic order is undecided, since the lowest states are too close to rank with confidence. One of them has a net moment of 1.0 μB per formula unit, and the values are for another. Spins are opposed in all of the Pa–Pa pairs at 6.75 Å and in half at 8.07 Å. The spins form alternating (1 1 −1) layers, 5.0 Å apart. With its spins parallel, the net moment is 1.00 μB per formula unit, which counts the spin outside the spheres too.", "This is the lowest state found from seven collinear starts. The list's distances and energies, per Pa, are from rougher runs with fewer k-points, on the structure relaxed from parallel spins. With the full k-points, and relaxed only where that promised a gain, this state lies 0.3 meV per Pa below parallel spins. Relaxing this order promised next to no gain, so its structure is the one to which the parallel start relaxed. The gap depends on the order: in r²SCAN+rVV10 and on the same k-points, another state, with a net moment of 1.0 μB per formula unit, has a gap that is 0.06 eV narrower. The list leaves out further states, from 0.0 up."]}}